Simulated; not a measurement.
{"series": "As on La's site in different crystals", "what_changes": "the host, in order of its band gap", "about": "These values are gathered from the members' own records, and the series may have further members that aren't given here. A pair of members is compared in the methods that have both. The methods disagree on it if two put it in opposite orders, each by more than any stated margin, and it's otherwise too close to tell if one is within that margin. Signs are counted likewise. A percentage is null where the mean size is within the margin. Agreement between methods doesn't show that they're right.", "quantities": [{"quantity": "the donor level, at which it stops being positive, in eV below the conduction-band bottom", "methods_and_checks": ["Each member is one guest atom in a supercell at one k-point, corrected for the cell's size, and usually by a larger cell in r²SCAN, which in narrow gaps has four. With VASP its structures were searched for in PBEsol and relaxed in r²SCAN, with rVV10 where that is named. The hybrids HSE06 and DD-RSH-CAM, in our DFT code, start mainly from those and from each other's, and r²SCAN's levels are set against HSE06's band edges, so the three aren't independent. Spin–orbit coupling is left out. Where an element has several sites, members may be on different ones. A value that isn't settled is left out, and the members' own records have further doubts. On 104 measured levels r²SCAN was 14% of the gap off on average, which passed our mark. It missed on 3d metals on a site and in Ge. On 105 measured levels HSE06 was 13% of the gap off on average, which passed our mark. It missed on 3d metals on a site, on interstitials and in Ge. On 98 measured levels DD-RSH-CAM was 16% of the gap off on average, which passed our mark. It missed on 3d metals on a site, on interstitials, in Ge, on single acceptors, on interstitial hydrogen and on 3d metals. The tests of the method as it's run here weren't blind: the calculation, and our rules for which values count, were refined after results on those cases had been seen, though nothing was fitted to them. In earlier blind tests against measurement, all three passed our mark on hydrogen and missed it on single donors, and r²SCAN passed it on 3d metals and missed it on single acceptors. A level in the gap is never negative, so the tally of signs says nothing here."], "members": [{"member": "La2O3 (Ia-3)", "note": "It is (+2/0) in each method.", "r²SCAN": 3.0, "HSE06": 2.88, "DD-RSH-CAM": 3.08}, {"member": "La2O3 (P-3m1)", "note": "It is (+2/0) in each method.", "r²SCAN": 3.02, "HSE06": 2.83, "DD-RSH-CAM": 2.97}, {"member": "LaAlO3 (R-3c)", "note": "It is (+2/0) in each method.", "r²SCAN": 4.48, "HSE06": 4.5, "DD-RSH-CAM": 4.62}], "agreement": {"margin": 0.05, "all methods": {"on_each_member's_sign": {"agree": 3, "disagree": 0}, "on_each_pair's_order": {"agree": 2, "disagree": 0, "too_close_to_tell": 1}}, "HSE06 against r²SCAN": {"on_each_member's_sign": {"agree": 3, "disagree": 0}, "on_each_pair's_order": {"agree": 2, "disagree": 0, "too_close_to_tell": 1}, "mean_difference": -0.0967, "mean_absolute_difference_as_percent_of_the_mean_size": 3.1, "mean_absolute_difference_in_changes_between_members_as_percent_of_their_mean_size": 14.2}, "DD-RSH-CAM against r²SCAN": {"on_each_member's_sign": {"agree": 3, "disagree": 0}, "on_each_pair's_order": {"agree": 2, "disagree": 0, "too_close_to_tell": 1}, "mean_difference": 0.0567, "mean_absolute_difference_as_percent_of_the_mean_size": 2.6, "mean_absolute_difference_in_changes_between_members_as_percent_of_their_mean_size": 12.8}}}, {"quantity": "formation energy from the elements at 0 K, with the Fermi level in mid-gap, in eV", "methods_and_checks": ["The guest comes from its element at 0 K, and any atom that it replaces returns to its own, so no compound limits their chemical potentials. The Fermi level is in the middle of HSE06's gap, and each method has its own lowest charge there. The elements have r²SCAN's structures and magnetic orders in each method, but for weak moments and moves worth under 0.05 eV, and any change that r²SCAN found in a larger supercell is added in each. Unless it's noted otherwise, the r²SCAN and rev-vdW-DF2 values are VASP's, shifted by our DFT code's difference from it on single points in r²SCAN. The HSE06 value comes from the same code and supercells as its levels, with no dispersion forces. The rev-vdW-DF2 value comes from single points in VASP on r²SCAN's structures and spins, at each charge within 0.5 eV of the lowest in r²SCAN. HSE06's and rev-vdW-DF2's formation energies haven't been checked against measurements."], "members": [{"member": "La2O3 (Ia-3)", "note": "HSE06's value rests on elemental La, and a hybrid is poorly suited to a metal with partly filled d bands.", "r²SCAN": 6.69, "HSE06": 6.45, "rev-vdW-DF2": 6.38}, {"member": "La2O3 (P-3m1)", "note": "HSE06's value rests on elemental La, and a hybrid is poorly suited to a metal with partly filled d bands.", "r²SCAN": 6.31, "HSE06": 6.13, "rev-vdW-DF2": 6.03}, {"member": "LaAlO3 (R-3c)", "note": "HSE06's value rests on elemental La, and a hybrid is poorly suited to a metal with partly filled d bands.", "r²SCAN": 8.3, "HSE06": 8.03, "rev-vdW-DF2": 7.77}], "agreement": {"margin": 0.1, "all methods": {"on_each_member's_sign": {"agree": 3, "disagree": 0}, "on_each_pair's_order": {"agree": 3, "disagree": 0}}, "HSE06 against r²SCAN": {"on_each_member's_sign": {"agree": 3, "disagree": 0}, "on_each_pair's_order": {"agree": 3, "disagree": 0}, "mean_difference": -0.23, "mean_absolute_difference_as_percent_of_the_mean_size": 3.2, "mean_absolute_difference_in_changes_between_members_as_percent_of_their_mean_size": 4.5}, "rev-vdW-DF2 against r²SCAN": {"on_each_member's_sign": {"agree": 3, "disagree": 0}, "on_each_pair's_order": {"agree": 3, "disagree": 0}, "mean_difference": -0.373, "mean_absolute_difference_as_percent_of_the_mean_size": 5.3, "mean_absolute_difference_in_changes_between_members_as_percent_of_their_mean_size": 12.6}}}]}